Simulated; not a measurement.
{"formula": "SrO2", "space_group": "Immm", "property": "band gap under pressure", "method": {"name": "r²SCAN, from cells of slightly less and more volume with the shape and atoms relaxed, at 0 K", "program": "dft", "known_error": "In our tests of r²SCAN on nine mostly stiff crystals without moments, the gap's dE/d ln V was on average 1.0 eV from the measured one and its dE/dP 7 meV per GPa, though a soft crystal's error per GPa can be many times that."}, "notes": ["The remaining notes are on the crystal's structure and ground state.", "The gap in r²SCAN is typically 20 to 30% too narrow, by our tests."], "caution": "Some of these results are doubtful; see the notes after them.", "structure": {"cell": {"a": 4.235, "b": 4.402, "c": 4.895}, "sites": [["Sr", "2a", 0, 0, 0], ["O", "4h", 0, 0.17, 0.5]], "relaxed_in": "r²SCAN", "starting_structure": "a calculated one from the Alexandria database"}, "values": {"gap_slope_with_pressure_meV_per_GPa": 20.4, "gap_slope_with_log_volume_eV": -1.68, "least_direct_gap_slope_with_log_volume_eV": -1.11, "hydrostatic_bulk_modulus_GPa": 82.1}, "ground_state": {"method": "r²SCAN", "program": "dft", "energy_above_hull_meV_per_atom": 23, "band_gap_eV": 2.7, "magnetic_order": "none"}, "notes_on_the_results": {"notes": ["With 2% less and more volume (steps of 0.02 in ln V), and the shape and atoms relaxed, the pressure changes by +1.71 and −1.57 GPa, which is a bulk modulus of 82.1 GPa. Each 1% of volume changes a by 0.21%, b by 0.53% and c by 0.26%.", "The r²SCAN gap changes by +34 meV when squeezed and by −34 meV when stretched, so dE/d ln V is −1.68 eV and dE/dP is 20.4 meV per GPa.", "The least direct gap changes by +22 meV when squeezed and by −23 meV when stretched, so its dE/d ln V is −1.11 eV and its dE/dP is 13.5 meV per GPa.", "In this method a strain lowers the structure's energy, so it is mechanically unstable, and these results are for it with its symmetry kept.", "The remaining notes are on the crystal's structure and ground state.", "The crystal lies 23 meV per atom above another structure of this formula, one from OQMD in space group C2/c.", "Another structure of this formula, a measured one (COD 1010114) in space group I4/mmm, lies 13 meV per atom below the crystal."]}, "run_times": {"this_property": ["r²SCAN relaxation in a fixed cell, 6 runs (3 atoms, 864 k-points): from 5 s (1 step) to 7 s (3 steps) on 4 vCPUs (AMD EPYC), summing to 35 s.", "r²SCAN single point with band energies, 3 runs (3 atoms, 192 k-points, bands at 97 k-points): 3 to 4 s each on 4 vCPUs (AMD EPYC), summing to 11 s.", "Together these used 3.1 vCPU-minutes."]}}